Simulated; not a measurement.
{"formula": "PbAs2O4", "space_group": "P2_1/c", "property": "band gap", "method": {"name": "HSE06, without phonons or spin–orbit coupling, but for the values that name the coupling", "program": "dft", "known_error": "In our tests on 56 compounds of Tl, Pb or Bi, HSE06 without spin–orbit coupling missed the measured gap by 0.5 eV on average, and was usually too wide."}, "notes": ["The change that spin–orbit coupling makes to the gap is from HSE06 made self-consistent with it.", "HSE06's band edges weren't searched for again with the coupling, so its gap with that may really be narrower.", "In our tests on 16 gaps under 4 eV, HSE06 with the coupling was 0.2 eV narrower than measured on average, and it can be 1 eV narrower in an ionic crystal.", "Coordinates of k are in the reciprocal axes of the conventional cell."], "caution": "The crystal's structure or ground state is in some doubt; see the notes after the results.", "values": {"band_gap_eV": 3.97, "gap_type": "direct", "valence_top_at": "zone-boundary point k = (0.5, 0, 0)", "conduction_bottom_at": "zone-boundary point k = (0.5, 0, 0)", "least_direct_gap_eV": 3.97, "band_gap_with_spin_orbit_eV": 3.79, "least_direct_gap_with_spin_orbit_eV": 3.79}, "structure": {"cell": {"a": 7.128, "b": 11.976, "c": 6.241, "beta": 113.54}, "sites": [["Pb", "4e", 0.0145, 0.1545, 0.0875], ["As", "4e", 0.293, 0.0843, 0.7062], ["As", "4e", 0.3765, 0.6419, 0.998], ["O", "4e", 0.1834, 0.7274, 0.8104], ["O", "4e", 0.1887, 0.1962, 0.5181], ["O", "4e", 0.2106, 0.5241, 0.9833], ["O", "4e", 0.4445, 0.5907, 0.762]], "relaxed_in": "r²SCAN", "starting_structure": "a measured one from the Crystallography Open Database"}, "ground_state": {"method": "r²SCAN", "program": "dft", "energy_above_hull_meV_per_atom": 0, "band_gap_eV": 3.31, "band_gap_with_spin_orbit_eV": 3.13, "magnetic_order": "none"}, "notes_on_the_results": {"notes": ["The remaining notes are on the crystal's structure and ground state.", "The ground state's band edges weren't searched for again with spin–orbit coupling, so its gap with that may be too wide."]}, "run_times": {"this_property": ["HSE06 single point with band energies, 2 runs (28 atoms): 23 s (10 k-points, bands at 1 k-point) and 30 s (12 k-points, bands at 4 k-points) on 16 vCPUs (AMD EPYC).", "HSE06+SOC single point with band energies (28 atoms, 10 k-points, bands at 1 k-point): 88 s on 32 vCPUs (AMD EPYC).", "Together these used 61 vCPU-minutes."]}}